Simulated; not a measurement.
{"formula": "Mn2Th3N6", "space_group": "I4/mmm", "property": "relaxed structure and formation energy", "method": {"name": "r²SCAN", "program": "our DFT code", "known_error": "On magnetic metals in our tests, it missed measured formation enthalpies by 0.08 eV per atom and volumes by 2% on average. Its competing phases and elements may have used any of our builds. Put on one zero, their energies agreed within 0.13 meV per atom in nine of ten, but about one magnetic run in fifty ended in another state."}, "notes": ["A learned potential took the relaxation's first steps, and DFT finished it. No distortion of lower symmetry was looked for, except any that an order of spins or orbitals brings, so the crystal may be unstable against one.", "The values with spin–orbit coupling rest on a further run, with no atom moved and the spins started along c. All the others leave it out. In our tests on ThN and ThTe, the coupling raised the formation energy by 0.01 eV per atom in our DFT code, but by 0.06 and 0.03 in VASP.", "The hull is built from a list of measured and predicted phases of these elements, in the same method. Most of those were relaxed by a learned potential and then loosely by DFT, which in a few left the potential's cell as it was.", "In our tests the cohesive energies of 22 transition metals missed by 0.4 eV per atom on average, and a compound carries its elements' errors in proportion.", "In our tests the cohesive energies of Th to Cm missed by up to 1 eV per atom.", "A label such as Th1 counts that element's sites, in the structure's order.", "The formation energy is relative to antiferromagnetic δ-Mn (lower in r²SCAN than its usual form), fcc Th and N₂ molecules.", "Our list of phases has no other structure of this formula, so none was compared.", "Thorium has no stable isotope, so this crystal is radioactive.", "r²SCAN can give a metal moments that are too large, or that the real one lacks, and can choose the wrong order."], "caution": "Some of these results are doubtful; see the notes after them.", "values": {"formation_energy_eV_per_atom": -1.484, "energy_above_hull_meV_per_atom": 0, "cohesive_energy_eV_per_atom": 6.3, "band_gap_eV": 0.0, "states_at_fermi_level_per_eV_per_atom": 0.03, "unenhanced_sommerfeld_coefficient_mJ_per_K2_per_mol_of_atoms": 0.06, "density_g_per_cm3": 10.21, "volume_Å3_per_atom": 13.16, "magnetic_order": "antiferromagnetic", "kind_of_order_is_decided_in_this_method": true, "net_moment_μB_per_formula_unit": 0.0, "formation_energy_with_spin_orbit_eV_per_atom": -1.48, "band_gap_with_spin_orbit_eV": 0.0, "states_at_fermi_level_with_spin_orbit_per_eV_per_atom": 0.02, "dimensions_of_bonding": 3, "is_polar": false, "nearest_neighbours_Å": {"Mn–N": 1.93, "Th–N": 2.33}, "neighbours": {"Mn": "5 N (4 at 1.93 and 1 at 2.12 Å) and 8 Th (4 at 3.19 and 4 at 3.28 Å)", "Th1": "8 N at 2.54 Å, 8 Mn at 3.28 Å and 6 Th (2 at 3.50 and 4 at 3.85 Å) [ThN₈ cube]", "Th2": "9 N (1 at 2.33, 4 at 2.66 and 4 at 2.76 Å), 4 Mn at 3.19 Å and 9 Th (1 at 3.50, 4 at 3.85 and 4 at 3.89 Å)", "N1": "1 Mn at 2.12 Å and 5 Th (1 at 2.33 and 4 at 2.76 Å)", "N2": "2 Mn at 1.93 Å (170° apart) and 4 Th (2 at 2.54 and 2 at 2.66 Å)"}, "shortest_distances_of_other_pairs_Å": {"Mn–Mn": 3.66}, "lowest_mixture_of_other_formulas": [{"formula": "MnTh2N4", "space_group": "I4/mmm", "share_of_atoms": 0.636, "formation_energy_eV_per_atom": -1.499, "structure_is_by_analogy": true}, {"formula": "MnThN2", "space_group": "P4/mmm", "share_of_atoms": 0.364, "formation_energy_eV_per_atom": -1.425, "structure_is_by_analogy": true}], "energy_above_that_mixture_meV_per_atom": -12}, "structure": {"cell": {"a": 3.848, "c": 19.545}, "sites": [["Mn", "4e", 0, 0, 0.4065], ["Th", "2a", 0, 0, 0], ["Th", "4e", 0, 0, 0.1789], ["N", "4e", 0, 0, 0.2981], ["N", "8g", 0, 0.5, 0.0852]], "relaxed_in": "r²SCAN", "before_relaxation": {"source": "a calculated one from the Alexandria database", "space_group": "I4/mmm", "cell": {"a": 3.862, "c": 19.421}, "sites": [["Mn", "4e", 0, 0, 0.4011], ["Th", "2a", 0, 0, 0], ["Th", "4e", 0, 0, 0.1783], ["N", "4e", 0, 0, 0.2999], ["N", "8g", 0, 0.5, 0.0857]]}}, "notes_on_the_results": {"notes": ["The states at the Fermi level are averaged over about 0.1 eV. Its bands overlap so little that this average may be what gives it most of them, so they and the Sommerfeld coefficient are only rough.", "Through its 5 N, Mn shares faces with 4 Th, edges with 4 Th, and corners with 4 Mn (Mn–N–Mn 170°) and 1 Th. Through its 8 N, Th1 shares faces with 2 Th, edges with 8 Mn and 4 Th, and corners with 8 Th. Through its 9 N, Th2 shares faces with 4 Mn and 5 Th, edges with 4 Th, and corners with 1 Mn and 8 Th.", "The relaxed crystal is itself among the listed phases, one from Alexandria.", "It has no gap, as the valence and conduction bands overlap, by at least 0.07 eV.", "With spin–orbit coupling it has no gap, as the valence and conduction bands overlap by at least 0.07 eV. Without it there is none, as they overlap by at least 0.07 eV. The two overlaps come from different k-points, so a change in them needn't all be the coupling's.", "Its bands, in r²SCAN, touch or overlap only slightly, and that functional can close a real gap."]}, "run_times": {"relaxation_and_ground_state": ["The learned potential PET-OMat, first guess at the structure, which DFT may not use (11 atoms): 15 s on 4 vCPUs (Intel Xeon).", "Our DFT code, r²SCAN single point, 5 runs (11 atoms): from 15 s (72 k-points, spin-polarised) to 29 s (288 k-points, spin-polarised, light settings) on 4 vCPUs (Intel Xeon), summing to 1.8 min.", "Our DFT code, r²SCAN single point, 8 runs (spin-polarised): from 6 s (11 atoms, 675 k-points) to 19 s (22 atoms, 144 k-points, light settings) on 16 vCPUs, summing to 2.0 min.", "Our DFT code, r²SCAN relaxation, 3 runs (spin-polarised): from 15 s (11 atoms, 256 k-points, 7 steps) to 80 s (22 atoms, 144 k-points, 6 steps) on 16 vCPUs, summing to 1.9 min.", "Our DFT code, r²SCAN single point with band energies, 3 runs (22 atoms, 336 k-points, spin-polarised): from 17 s (bands at 23 k-points) to 56 s (bands at 21 k-points) on 16 vCPUs, summing to 1.8 min.", "Our DFT code, r²SCAN single point with density of states (22 atoms, 100 k-points, 800-point k-mesh for the density of states, spin-polarised): 62 s on 16 vCPUs (Intel Xeon).", "Our DFT code, r²SCAN+SOC single point with density of states (22 atoms, 100 k-points, 800-point k-mesh for the density of states): 4.7 min on 16 vCPUs (AMD EPYC).", "Our DFT code, r²SCAN+SOC single point with band energies (22 atoms, 100 k-points, bands at 13 k-points): 2.5 min on 16 vCPUs (Intel Xeon).", "Together these used 3.8 vCPU-hours."]}}